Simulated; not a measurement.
{"formula": "YScTeS", "space_group": "R3m", "property": "plasma frequency and Fermi velocity", "method": {"name": "r²SCAN", "program": "The DFT code and BoltzTraP2 26.3.1", "known_error": "In our tests on 28 metals, its plasma frequencies missed the measured ones by 13% in the median and were mostly too high, most of all in the magnets Fe and FeSn, at 1.7 and 2.6 times the measured."}, "notes": ["BoltzTraP2 interpolated the bands from 663 irreducible k-points. The sums over the Fermi surface are at 300 K, without spin–orbit coupling. The plasma frequency is Drude's, unscreened. All electrons are taken to have one mean free path λ, which isn't calculated. Correlations that make electrons heavier are left out."], "caution": "Some of these results are doubtful; see the notes after them.", "structure": {"cell": {"a": 3.914, "c": 20.891}, "sites": [["Y", "3a", 0, 0, 0], ["Sc", "3a", 0, 0, 0.196], ["Te", "3a", 0, 0, 0.4344], ["S", "3a", 0, 0, 0.5957]], "relaxed_in": "r²SCAN", "starting_structure": "a calculated one from the Alexandria database"}, "values": {"plasma_frequency_eV": 1.15, "rms_fermi_velocity_1e5_m_per_s": 3.07, "resistivity_times_mean_free_path_1e-16_ohm_m2": 122, "lowest_plasma_frequency_eV": 0.85, "highest_plasma_frequency_eV": 1.27, "resistivity_times_mean_free_path_along_best_axis_1e-16_ohm_m2": 103, "resistivity_times_mean_free_path_along_worst_axis_1e-16_ohm_m2": 194}, "ground_state": {"method": "r²SCAN", "program": "dft", "energy_above_hull_meV_per_atom": 61, "magnetic_order": "none"}, "notes_on_the_results": {"notes": ["The plasma frequency is 1.27 eV in the ab plane and 0.85 along c, with a root mean square of 1.15. On their own k-mesh, these sums have 0.12 states per eV and atom at the Fermi level.", "The resistivity times λ is 103 × 10⁻¹⁶ Ω m² in the ab plane and 194 along c, with a harmonic mean of 122.", "In this method it has few carriers, whose number rests on a slight overlap of the bands, so these figures are only rough."]}, "run_times": {"this_property": ["r²SCAN single point with band energies, 4 runs (4 atoms, 500 k-points): from 11 s (bands at 98 k-points) to 20 s (bands at 320 k-points) on 4 vCPUs (AMD EPYC), summing to 59 s.", "r²SCAN single point with band energies (4 atoms, 500 k-points, bands at 663 k-points): 6 s on 16 vCPUs (AMD EPYC).", "BoltzTraP2, band interpolation and Boltzmann transport, 3 runs (4 atoms, 3 bands): from 3 s (98 irreducible k-points) to 3 s (663 irreducible k-points) on 4 vCPUs (Intel Xeon), summing to 9 s.", "Together these used 6.1 vCPU-minutes."]}}